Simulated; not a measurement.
{"series": "N on the O site in a stack of SiO₂ on the polar faces of 4H-SiC, by its depth at interface 1, the Si face, (0001), of 4H-SiC under SiO₂", "what_changes": "its depth, and with it the local bonds and strain, and the potential of any built-in field, which in a glass is an accident of this small cell", "about": "These values are gathered from the members' own records, and the series may have further members that aren't given here. A pair of members is compared in the methods that have both. The methods disagree on it if two put it in opposite orders, each by more than any stated margin, and it's otherwise too close to tell if one is within that margin. Signs are counted likewise. A percentage is null where the mean size is within the margin. Agreement between methods doesn't show that they're right.", "quantities": [{"quantity": "the level +2/+1, in eV over the valence edge of 4H-SiC", "methods_and_checks": ["Plane-wave PAW DFT, with waves that fade out about a cutoff of 510 eV and end at 561, the one k-point (¼, ¼, ¼) and 0.01 eV of Gaussian smearing. The meta-GGA r²SCAN and the screened hybrid HSE06 each relaxed all the atoms, at a fixed lattice. Each cell is a periodic stack of 200 to 350 atoms or so, and a charge's images are corrected for in a model of layered dielectrics. Each charge has the lowest form that a search found near that site with the charge kept at the defect. Where a level lies outside the stack's gap, one of its charges is only metastable, and may lie several eV over a form that gives its carrier to the bands. A layer's band edges are calculated apart, in the same functional on a k-mesh, and lined up by the potential at its inner atoms. They are the bulk material's, and lack a thin layer's confinement, though a monolayer's are those of the lone sheet. A crystal's have r²SCAN's shift from spin–orbit coupling, which nothing else has, and a glass's lie in the tails of its bands. Against 10 measured levels of dangling bonds at Si and SiC under SiO₂, HSE06 was 0.58 eV off on average (28% of the gap). That failed our check, as it did no better between like cases than predicting no change. On Si its +1/0 levels were on average 0.31 eV too low (28%), and its 0/−1 levels 0.13 eV too high (12%). On SiC those of a C adatom over a second-layer C, which may not be the measured centre, were 2.01 eV too high (62%). On the hollow site, which was tried afterwards, its +1/0 level was 0.43 eV too low (13%), and its 0/−1 level 0.92 eV too high (28%). Against 46 measured levels of main-group defects in bulk crystals, placed in the middle of such stacks' channels, HSE06 gave a value for 43, and was 0.13 eV off on average (7% of the gap). That missed our marks, but beat predicting no change between like cases. Against 24 measured levels of transition metals placed likewise, HSE06 was 0.18 eV off on average (13% of the gap). That passed our check. Against 9 measured levels in insulators, which are less surely assigned, HSE06 gave a value for 7, and was 0.54 eV off on average (8% of the insulator's calculated gap), mostly too low. That missed our marks, but beat predicting no change between like cases. Against 36 measured valence offsets at insulators, HSE06 was 0.73 eV off on average (36% of their size), mostly too low. That missed our marks, but beat predicting no change between like cases. HSE06's isotropic hyperfine couplings were a median of 22% from 9 measured ones. That missed our marks, but beat predicting no change between like cases."], "members": [{"member": "0.9 Å into the amorphous SiO₂ from interface 1, the Si face, (0001), of 4H-SiC under SiO₂ (at O253, which was bonded to two Si)", "note": "In HSE06's charge +2 and +1 the defect's rebonding has left Si142 short of a bond, about 4 Å away and 3.7 Å into the 4H-SiC from interface 1, the Si face, (0001), of 4H-SiC under SiO₂. A carrier on such an atom counts as staying at the defect, but the place given and the model of the images don't follow it there. A cell of twice the area moves HSE06's energy of charge +2 by +0.21 eV, so the values aren't converged to better than that.", "HSE06": -0.31, "HISS": -0.15, "TASK": -0.53}, {"member": "2.3 Å into the amorphous SiO₂ from interface 1, the Si face, (0001), of 4H-SiC under SiO₂ (at O278, which was bonded to two Si)", "note": "In HSE06 these atoms have left their sites in the clean stack, by up to 2.2 Å: in charge +3, +2, +1 and 0, C181. The energies and levels of such a charge include that rearrangement. In HSE06's charge +3, +2, +1 and 0 the defect's rebonding has left Si176 short of a bond, about 5 Å away and 0.8 Å into the 4H-SiC from interface 1, the Si face, (0001), of 4H-SiC under SiO₂. In charge +2, +1 and 0 an unpaired electron is centred there. In HSE06's charge +3, +2, +1 and 0 the defect's rebonding has left Si178 short of a bond, about 5 Å away and 0.8 Å into the 4H-SiC from interface 1, the Si face, (0001), of 4H-SiC under SiO₂. In charge 0 an unpaired electron is centred there. A carrier on such an atom counts as staying at the defect, but the place given doesn't follow it there. A cell of twice the area moves HSE06's energy of charge +3 by +0.23 eV, so the values aren't converged to better than that.", "HSE06": 1.24, "HISS": 1.48, "TASK": 0.81, "r²SCAN": 0.76}], "agreement": {"margin": 0.05, "HISS against HSE06": {"on_each_member's_sign": {"agree": 2, "disagree": 0}, "on_each_pair's_order": {"agree": 1, "disagree": 0}, "mean_difference": 0.2, "mean_absolute_difference_as_percent_of_the_mean_size": 25.8, "mean_absolute_difference_in_changes_between_members_as_percent_of_their_mean_size": 5.2}, "TASK against HSE06": {"on_each_member's_sign": {"agree": 2, "disagree": 0}, "on_each_pair's_order": {"agree": 1, "disagree": 0}, "mean_difference": -0.325, "mean_absolute_difference_as_percent_of_the_mean_size": 41.9, "mean_absolute_difference_in_changes_between_members_as_percent_of_their_mean_size": 13.5}}}, {"quantity": "the level +1/0, in eV over the valence edge of 4H-SiC", "methods_and_checks": ["Plane-wave PAW DFT, with waves that fade out about a cutoff of 510 eV and end at 561, the one k-point (¼, ¼, ¼) and 0.01 eV of Gaussian smearing. The meta-GGA r²SCAN and the screened hybrid HSE06 each relaxed all the atoms, at a fixed lattice. Each cell is a periodic stack of 200 to 350 atoms or so, and a charge's images are corrected for in a model of layered dielectrics. Each charge has the lowest form that a search found near that site with the charge kept at the defect. Where a level lies outside the stack's gap, one of its charges is only metastable, and may lie several eV over a form that gives its carrier to the bands. A layer's band edges are calculated apart, in the same functional on a k-mesh, and lined up by the potential at its inner atoms. They are the bulk material's, and lack a thin layer's confinement, though a monolayer's are those of the lone sheet. A crystal's have r²SCAN's shift from spin–orbit coupling, which nothing else has, and a glass's lie in the tails of its bands. Against 10 measured levels of dangling bonds at Si and SiC under SiO₂, HSE06 was 0.58 eV off on average (28% of the gap). That failed our check, as it did no better between like cases than predicting no change. On Si its +1/0 levels were on average 0.31 eV too low (28%), and its 0/−1 levels 0.13 eV too high (12%). On SiC those of a C adatom over a second-layer C, which may not be the measured centre, were 2.01 eV too high (62%). On the hollow site, which was tried afterwards, its +1/0 level was 0.43 eV too low (13%), and its 0/−1 level 0.92 eV too high (28%). Against 46 measured levels of main-group defects in bulk crystals, placed in the middle of such stacks' channels, HSE06 gave a value for 43, and was 0.13 eV off on average (7% of the gap). That missed our marks, but beat predicting no change between like cases. Against 24 measured levels of transition metals placed likewise, HSE06 was 0.18 eV off on average (13% of the gap). That passed our check. Against 9 measured levels in insulators, which are less surely assigned, HSE06 gave a value for 7, and was 0.54 eV off on average (8% of the insulator's calculated gap), mostly too low. That missed our marks, but beat predicting no change between like cases. Against 36 measured valence offsets at insulators, HSE06 was 0.73 eV off on average (36% of their size), mostly too low. That missed our marks, but beat predicting no change between like cases. HSE06's isotropic hyperfine couplings were a median of 22% from 9 measured ones. That missed our marks, but beat predicting no change between like cases."], "members": [{"member": "0.9 Å into the amorphous SiO₂ from interface 1, the Si face, (0001), of 4H-SiC under SiO₂ (at O253, which was bonded to two Si)", "note": "In HSE06's charge +2 and +1 the defect's rebonding has left Si142 short of a bond, about 4 Å away and 3.7 Å into the 4H-SiC from interface 1, the Si face, (0001), of 4H-SiC under SiO₂. A carrier on such an atom counts as staying at the defect, but the place given and the model of the images don't follow it there. A cell of twice the area moves HSE06's energy of charge +2 by +0.21 eV, so the values aren't converged to better than that.", "HSE06": -0.04, "HISS": 0.15, "TASK": -0.72, "r²SCAN": -0.56}, {"member": "2.3 Å into the amorphous SiO₂ from interface 1, the Si face, (0001), of 4H-SiC under SiO₂ (at O278, which was bonded to two Si)", "note": "In HSE06 these atoms have left their sites in the clean stack, by up to 2.2 Å: in charge +3, +2, +1 and 0, C181. The energies and levels of such a charge include that rearrangement. In HSE06's charge +3, +2, +1 and 0 the defect's rebonding has left Si176 short of a bond, about 5 Å away and 0.8 Å into the 4H-SiC from interface 1, the Si face, (0001), of 4H-SiC under SiO₂. In charge +2, +1 and 0 an unpaired electron is centred there. In HSE06's charge +3, +2, +1 and 0 the defect's rebonding has left Si178 short of a bond, about 5 Å away and 0.8 Å into the 4H-SiC from interface 1, the Si face, (0001), of 4H-SiC under SiO₂. In charge 0 an unpaired electron is centred there. A carrier on such an atom counts as staying at the defect, but the place given doesn't follow it there. A cell of twice the area moves HSE06's energy of charge +3 by +0.23 eV, so the values aren't converged to better than that.", "HSE06": 1.61, "HISS": 1.88, "TASK": 1.26, "r²SCAN": 1.15}, {"member": "3.1 Å into the amorphous SiO₂ from interface 1, the Si face, (0001), of 4H-SiC under SiO₂ (at O232, which was bonded to two Si)", "note": "The starts as nitrite, in charge +5, lay too high to count or didn't keep that charge at the defect, in HSE06 too.", "HSE06": -0.89, "HISS": -0.82, "TASK": -1.85, "r²SCAN": -1.45}], "agreement": {"margin": 0.05, "HISS against HSE06": {"on_each_member's_sign": {"agree": 2, "disagree": 0, "too_close_to_tell": 1}, "on_each_pair's_order": {"agree": 3, "disagree": 0}, "mean_difference": 0.177, "mean_absolute_difference_as_percent_of_the_mean_size": 20.9, "mean_absolute_difference_in_changes_between_members_as_percent_of_their_mean_size": 8.0}, "TASK against HSE06": {"on_each_member's_sign": {"agree": 2, "disagree": 0, "too_close_to_tell": 1}, "on_each_pair's_order": {"agree": 3, "disagree": 0}, "mean_difference": -0.663, "mean_absolute_difference_as_percent_of_the_mean_size": 78.3, "mean_absolute_difference_in_changes_between_members_as_percent_of_their_mean_size": 24.4}, "r²SCAN against HSE06": {"on_each_member's_sign": {"agree": 2, "disagree": 0, "too_close_to_tell": 1}, "on_each_pair's_order": {"agree": 3, "disagree": 0}, "mean_difference": -0.513, "mean_absolute_difference_as_percent_of_the_mean_size": 60.6, "mean_absolute_difference_in_changes_between_members_as_percent_of_their_mean_size": 4.0}}}, {"quantity": "the level 0/−1, in eV over the valence edge of 4H-SiC", "methods_and_checks": ["Plane-wave PAW DFT, with waves that fade out about a cutoff of 510 eV and end at 561, the one k-point (¼, ¼, ¼) and 0.01 eV of Gaussian smearing. The meta-GGA r²SCAN and the screened hybrid HSE06 each relaxed all the atoms, at a fixed lattice. Each cell is a periodic stack of 200 to 350 atoms or so, and a charge's images are corrected for in a model of layered dielectrics. Each charge has the lowest form that a search found near that site with the charge kept at the defect. Where a level lies outside the stack's gap, one of its charges is only metastable, and may lie several eV over a form that gives its carrier to the bands. A layer's band edges are calculated apart, in the same functional on a k-mesh, and lined up by the potential at its inner atoms. They are the bulk material's, and lack a thin layer's confinement, though a monolayer's are those of the lone sheet. A crystal's have r²SCAN's shift from spin–orbit coupling, which nothing else has, and a glass's lie in the tails of its bands. Against 10 measured levels of dangling bonds at Si and SiC under SiO₂, HSE06 was 0.58 eV off on average (28% of the gap). That failed our check, as it did no better between like cases than predicting no change. On Si its +1/0 levels were on average 0.31 eV too low (28%), and its 0/−1 levels 0.13 eV too high (12%). On SiC those of a C adatom over a second-layer C, which may not be the measured centre, were 2.01 eV too high (62%). On the hollow site, which was tried afterwards, its +1/0 level was 0.43 eV too low (13%), and its 0/−1 level 0.92 eV too high (28%). Against 46 measured levels of main-group defects in bulk crystals, placed in the middle of such stacks' channels, HSE06 gave a value for 43, and was 0.13 eV off on average (7% of the gap). That missed our marks, but beat predicting no change between like cases. Against 24 measured levels of transition metals placed likewise, HSE06 was 0.18 eV off on average (13% of the gap). That passed our check. Against 9 measured levels in insulators, which are less surely assigned, HSE06 gave a value for 7, and was 0.54 eV off on average (8% of the insulator's calculated gap), mostly too low. That missed our marks, but beat predicting no change between like cases. Against 36 measured valence offsets at insulators, HSE06 was 0.73 eV off on average (36% of their size), mostly too low. That missed our marks, but beat predicting no change between like cases. HSE06's isotropic hyperfine couplings were a median of 22% from 9 measured ones. That missed our marks, but beat predicting no change between like cases."], "members": [{"member": "0.9 Å into the amorphous SiO₂ from interface 1, the Si face, (0001), of 4H-SiC under SiO₂ (at O253, which was bonded to two Si)", "note": "In HSE06's charge +2 and +1 the defect's rebonding has left Si142 short of a bond, about 4 Å away and 3.7 Å into the 4H-SiC from interface 1, the Si face, (0001), of 4H-SiC under SiO₂. A carrier on such an atom counts as staying at the defect, but the place given and the model of the images don't follow it there. A cell of twice the area moves HSE06's energy of charge +2 by +0.21 eV, so the values aren't converged to better than that.", "HSE06": 1.1, "HISS": 1.48, "TASK": 0.61, "r²SCAN": 0.7}, {"member": "2.3 Å into the amorphous SiO₂ from interface 1, the Si face, (0001), of 4H-SiC under SiO₂ (at O278, which was bonded to two Si)", "note": "In HSE06 these atoms have left their sites in the clean stack, by up to 2.2 Å: in charge +3, +2, +1 and 0, C181. The energies and levels of such a charge include that rearrangement. In HSE06's charge +3, +2, +1 and 0 the defect's rebonding has left Si176 short of a bond, about 5 Å away and 0.8 Å into the 4H-SiC from interface 1, the Si face, (0001), of 4H-SiC under SiO₂. In charge +2, +1 and 0 an unpaired electron is centred there. In HSE06's charge +3, +2, +1 and 0 the defect's rebonding has left Si178 short of a bond, about 5 Å away and 0.8 Å into the 4H-SiC from interface 1, the Si face, (0001), of 4H-SiC under SiO₂. In charge 0 an unpaired electron is centred there. A carrier on such an atom counts as staying at the defect, but the place given doesn't follow it there. A cell of twice the area moves HSE06's energy of charge +3 by +0.23 eV, so the values aren't converged to better than that.", "HSE06": 2.1, "HISS": 2.67, "TASK": 1.19, "r²SCAN": 1.79}, {"member": "3.1 Å into the amorphous SiO₂ from interface 1, the Si face, (0001), of 4H-SiC under SiO₂ (at O232, which was bonded to two Si)", "note": "The starts as nitrite, in charge +5, lay too high to count or didn't keep that charge at the defect, in HSE06 too.", "HSE06": 1.31, "HISS": 1.73, "TASK": 0.8, "r²SCAN": 0.89}, {"member": "5.1 Å into the amorphous SiO₂ from interface 1, the Si face, (0001), of 4H-SiC under SiO₂ (at O221, which was bonded to two Si)", "HSE06": 0.99, "HISS": 1.46, "TASK": 0.43, "r²SCAN": 0.55}], "agreement": {"margin": 0.05, "HISS against HSE06": {"on_each_member's_sign": {"agree": 4, "disagree": 0}, "on_each_pair's_order": {"agree": 5, "disagree": 0, "too_close_to_tell": 1}, "mean_difference": 0.46, "mean_absolute_difference_as_percent_of_the_mean_size": 33.5, "mean_absolute_difference_in_changes_between_members_as_percent_of_their_mean_size": 17.5}, "TASK against HSE06": {"on_each_member's_sign": {"agree": 4, "disagree": 0}, "on_each_pair's_order": {"agree": 6, "disagree": 0}, "mean_difference": -0.618, "mean_absolute_difference_as_percent_of_the_mean_size": 44.9, "mean_absolute_difference_in_changes_between_members_as_percent_of_their_mean_size": 37.0}, "r²SCAN against HSE06": {"on_each_member's_sign": {"agree": 4, "disagree": 0}, "on_each_pair's_order": {"agree": 6, "disagree": 0}, "mean_difference": -0.393, "mean_absolute_difference_as_percent_of_the_mean_size": 28.5, "mean_absolute_difference_in_changes_between_members_as_percent_of_their_mean_size": 11.6}}}, {"quantity": "the formation energy of charge +2, in eV, with atoms exchanged with their elements and the Fermi level at the valence edge of 4H-SiC", "methods_and_checks": ["Plane-wave PAW DFT, with waves that fade out about a cutoff of 510 eV and end at 561, the one k-point (¼, ¼, ¼) and 0.01 eV of Gaussian smearing. The meta-GGA r²SCAN and the screened hybrid HSE06 each relaxed all the atoms, at a fixed lattice. Each cell is a periodic stack of 200 to 350 atoms or so, and a charge's images are corrected for in a model of layered dielectrics. Each charge has the lowest form that a search found near that site with the charge kept at the defect. Where a level lies outside the stack's gap, one of its charges is only metastable, and may lie several eV over a form that gives its carrier to the bands. A layer's band edges are calculated apart, in the same functional on a k-mesh, and lined up by the potential at its inner atoms. They are the bulk material's, and lack a thin layer's confinement, though a monolayer's are those of the lone sheet. A crystal's have r²SCAN's shift from spin–orbit coupling, which nothing else has, and a glass's lie in the tails of its bands. Against 10 measured levels of dangling bonds at Si and SiC under SiO₂, HSE06 was 0.58 eV off on average (28% of the gap). That failed our check, as it did no better between like cases than predicting no change. On Si its +1/0 levels were on average 0.31 eV too low (28%), and its 0/−1 levels 0.13 eV too high (12%). On SiC those of a C adatom over a second-layer C, which may not be the measured centre, were 2.01 eV too high (62%). On the hollow site, which was tried afterwards, its +1/0 level was 0.43 eV too low (13%), and its 0/−1 level 0.92 eV too high (28%). Against 46 measured levels of main-group defects in bulk crystals, placed in the middle of such stacks' channels, HSE06 gave a value for 43, and was 0.13 eV off on average (7% of the gap). That missed our marks, but beat predicting no change between like cases. Against 24 measured levels of transition metals placed likewise, HSE06 was 0.18 eV off on average (13% of the gap). That passed our check. Against 9 measured levels in insulators, which are less surely assigned, HSE06 gave a value for 7, and was 0.54 eV off on average (8% of the insulator's calculated gap), mostly too low. That missed our marks, but beat predicting no change between like cases. Against 36 measured valence offsets at insulators, HSE06 was 0.73 eV off on average (36% of their size), mostly too low. That missed our marks, but beat predicting no change between like cases. HSE06's isotropic hyperfine couplings were a median of 22% from 9 measured ones. That missed our marks, but beat predicting no change between like cases."], "members": [{"member": "0.9 Å into the amorphous SiO₂ from interface 1, the Si face, (0001), of 4H-SiC under SiO₂ (at O253, which was bonded to two Si)", "note": "In HSE06's charge +2 and +1 the defect's rebonding has left Si142 short of a bond, about 4 Å away and 3.7 Å into the 4H-SiC from interface 1, the Si face, (0001), of 4H-SiC under SiO₂. A carrier on such an atom counts as staying at the defect, but the place given and the model of the images don't follow it there. A cell of twice the area moves HSE06's energy of charge +2 by +0.21 eV, so the values aren't converged to better than that.", "HSE06": 5.68, "HISS": 5.45}, {"member": "2.3 Å into the amorphous SiO₂ from interface 1, the Si face, (0001), of 4H-SiC under SiO₂ (at O278, which was bonded to two Si)", "note": "In HSE06 these atoms have left their sites in the clean stack, by up to 2.2 Å: in charge +3, +2, +1 and 0, C181. The energies and levels of such a charge include that rearrangement. In HSE06's charge +3, +2, +1 and 0 the defect's rebonding has left Si176 short of a bond, about 5 Å away and 0.8 Å into the 4H-SiC from interface 1, the Si face, (0001), of 4H-SiC under SiO₂. In charge +2, +1 and 0 an unpaired electron is centred there. In HSE06's charge +3, +2, +1 and 0 the defect's rebonding has left Si178 short of a bond, about 5 Å away and 0.8 Å into the 4H-SiC from interface 1, the Si face, (0001), of 4H-SiC under SiO₂. In charge 0 an unpaired electron is centred there. A carrier on such an atom counts as staying at the defect, but the place given doesn't follow it there. A cell of twice the area moves HSE06's energy of charge +3 by +0.23 eV, so the values aren't converged to better than that.", "HSE06": 1.74, "HISS": 1.21, "r²SCAN": 2.45}], "agreement": {"margin": 0.05, "all methods": {"on_each_member's_sign": {"agree": 2, "disagree": 0}, "on_each_pair's_order": {"agree": 1, "disagree": 0}}, "HISS against HSE06": {"on_each_member's_sign": {"agree": 2, "disagree": 0}, "on_each_pair's_order": {"agree": 1, "disagree": 0}, "mean_difference": -0.38, "mean_absolute_difference_as_percent_of_the_mean_size": 10.2, "mean_absolute_difference_in_changes_between_members_as_percent_of_their_mean_size": 7.6}}}, {"quantity": "the formation energy of charge +1, in eV, with atoms exchanged with their elements and the Fermi level at the valence edge of 4H-SiC", "methods_and_checks": ["Plane-wave PAW DFT, with waves that fade out about a cutoff of 510 eV and end at 561, the one k-point (¼, ¼, ¼) and 0.01 eV of Gaussian smearing. The meta-GGA r²SCAN and the screened hybrid HSE06 each relaxed all the atoms, at a fixed lattice. Each cell is a periodic stack of 200 to 350 atoms or so, and a charge's images are corrected for in a model of layered dielectrics. Each charge has the lowest form that a search found near that site with the charge kept at the defect. Where a level lies outside the stack's gap, one of its charges is only metastable, and may lie several eV over a form that gives its carrier to the bands. A layer's band edges are calculated apart, in the same functional on a k-mesh, and lined up by the potential at its inner atoms. They are the bulk material's, and lack a thin layer's confinement, though a monolayer's are those of the lone sheet. A crystal's have r²SCAN's shift from spin–orbit coupling, which nothing else has, and a glass's lie in the tails of its bands. Against 10 measured levels of dangling bonds at Si and SiC under SiO₂, HSE06 was 0.58 eV off on average (28% of the gap). That failed our check, as it did no better between like cases than predicting no change. On Si its +1/0 levels were on average 0.31 eV too low (28%), and its 0/−1 levels 0.13 eV too high (12%). On SiC those of a C adatom over a second-layer C, which may not be the measured centre, were 2.01 eV too high (62%). On the hollow site, which was tried afterwards, its +1/0 level was 0.43 eV too low (13%), and its 0/−1 level 0.92 eV too high (28%). Against 46 measured levels of main-group defects in bulk crystals, placed in the middle of such stacks' channels, HSE06 gave a value for 43, and was 0.13 eV off on average (7% of the gap). That missed our marks, but beat predicting no change between like cases. Against 24 measured levels of transition metals placed likewise, HSE06 was 0.18 eV off on average (13% of the gap). That passed our check. Against 9 measured levels in insulators, which are less surely assigned, HSE06 gave a value for 7, and was 0.54 eV off on average (8% of the insulator's calculated gap), mostly too low. That missed our marks, but beat predicting no change between like cases. Against 36 measured valence offsets at insulators, HSE06 was 0.73 eV off on average (36% of their size), mostly too low. That missed our marks, but beat predicting no change between like cases. HSE06's isotropic hyperfine couplings were a median of 22% from 9 measured ones. That missed our marks, but beat predicting no change between like cases."], "members": [{"member": "0.9 Å into the amorphous SiO₂ from interface 1, the Si face, (0001), of 4H-SiC under SiO₂ (at O253, which was bonded to two Si)", "note": "In HSE06's charge +2 and +1 the defect's rebonding has left Si142 short of a bond, about 4 Å away and 3.7 Å into the 4H-SiC from interface 1, the Si face, (0001), of 4H-SiC under SiO₂. A carrier on such an atom counts as staying at the defect, but the place given and the model of the images don't follow it there. A cell of twice the area moves HSE06's energy of charge +2 by +0.21 eV, so the values aren't converged to better than that.", "HSE06": 5.37, "HISS": 5.3, "r²SCAN": 5.8}, {"member": "2.3 Å into the amorphous SiO₂ from interface 1, the Si face, (0001), of 4H-SiC under SiO₂ (at O278, which was bonded to two Si)", "note": "In HSE06 these atoms have left their sites in the clean stack, by up to 2.2 Å: in charge +3, +2, +1 and 0, C181. The energies and levels of such a charge include that rearrangement. In HSE06's charge +3, +2, +1 and 0 the defect's rebonding has left Si176 short of a bond, about 5 Å away and 0.8 Å into the 4H-SiC from interface 1, the Si face, (0001), of 4H-SiC under SiO₂. In charge +2, +1 and 0 an unpaired electron is centred there. In HSE06's charge +3, +2, +1 and 0 the defect's rebonding has left Si178 short of a bond, about 5 Å away and 0.8 Å into the 4H-SiC from interface 1, the Si face, (0001), of 4H-SiC under SiO₂. In charge 0 an unpaired electron is centred there. A carrier on such an atom counts as staying at the defect, but the place given doesn't follow it there. A cell of twice the area moves HSE06's energy of charge +3 by +0.23 eV, so the values aren't converged to better than that.", "HSE06": 2.98, "HISS": 2.69, "r²SCAN": 3.21}, {"member": "3.1 Å into the amorphous SiO₂ from interface 1, the Si face, (0001), of 4H-SiC under SiO₂ (at O232, which was bonded to two Si)", "note": "The starts as nitrite, in charge +5, lay too high to count or didn't keep that charge at the defect, in HSE06 too.", "HSE06": 6.15, "HISS": 6.18, "r²SCAN": 6.62}], "agreement": {"margin": 0.05, "all methods": {"on_each_member's_sign": {"agree": 3, "disagree": 0}, "on_each_pair's_order": {"agree": 3, "disagree": 0}}, "HISS against HSE06": {"on_each_member's_sign": {"agree": 3, "disagree": 0}, "on_each_pair's_order": {"agree": 3, "disagree": 0}, "mean_difference": -0.11, "mean_absolute_difference_as_percent_of_the_mean_size": 2.7, "mean_absolute_difference_in_changes_between_members_as_percent_of_their_mean_size": 10.1}, "r²SCAN against HSE06": {"on_each_member's_sign": {"agree": 3, "disagree": 0}, "on_each_pair's_order": {"agree": 3, "disagree": 0}, "mean_difference": 0.377, "mean_absolute_difference_as_percent_of_the_mean_size": 7.8, "mean_absolute_difference_in_changes_between_members_as_percent_of_their_mean_size": 7.6}}}, {"quantity": "the formation energy of charge 0, in eV, with atoms exchanged with their elements", "methods_and_checks": ["Plane-wave PAW DFT, with waves that fade out about a cutoff of 510 eV and end at 561, the one k-point (¼, ¼, ¼) and 0.01 eV of Gaussian smearing. The meta-GGA r²SCAN and the screened hybrid HSE06 each relaxed all the atoms, at a fixed lattice. Each cell is a periodic stack of 200 to 350 atoms or so, and a charge's images are corrected for in a model of layered dielectrics. Each charge has the lowest form that a search found near that site with the charge kept at the defect. Where a level lies outside the stack's gap, one of its charges is only metastable, and may lie several eV over a form that gives its carrier to the bands. A layer's band edges are calculated apart, in the same functional on a k-mesh, and lined up by the potential at its inner atoms. They are the bulk material's, and lack a thin layer's confinement, though a monolayer's are those of the lone sheet. A crystal's have r²SCAN's shift from spin–orbit coupling, which nothing else has, and a glass's lie in the tails of its bands. Against 10 measured levels of dangling bonds at Si and SiC under SiO₂, HSE06 was 0.58 eV off on average (28% of the gap). That failed our check, as it did no better between like cases than predicting no change. On Si its +1/0 levels were on average 0.31 eV too low (28%), and its 0/−1 levels 0.13 eV too high (12%). On SiC those of a C adatom over a second-layer C, which may not be the measured centre, were 2.01 eV too high (62%). On the hollow site, which was tried afterwards, its +1/0 level was 0.43 eV too low (13%), and its 0/−1 level 0.92 eV too high (28%). Against 46 measured levels of main-group defects in bulk crystals, placed in the middle of such stacks' channels, HSE06 gave a value for 43, and was 0.13 eV off on average (7% of the gap). That missed our marks, but beat predicting no change between like cases. Against 24 measured levels of transition metals placed likewise, HSE06 was 0.18 eV off on average (13% of the gap). That passed our check. Against 9 measured levels in insulators, which are less surely assigned, HSE06 gave a value for 7, and was 0.54 eV off on average (8% of the insulator's calculated gap), mostly too low. That missed our marks, but beat predicting no change between like cases. Against 36 measured valence offsets at insulators, HSE06 was 0.73 eV off on average (36% of their size), mostly too low. That missed our marks, but beat predicting no change between like cases. HSE06's isotropic hyperfine couplings were a median of 22% from 9 measured ones. That missed our marks, but beat predicting no change between like cases."], "members": [{"member": "0.9 Å into the amorphous SiO₂ from interface 1, the Si face, (0001), of 4H-SiC under SiO₂ (at O253, which was bonded to two Si)", "note": "In HSE06's charge +2 and +1 the defect's rebonding has left Si142 short of a bond, about 4 Å away and 3.7 Å into the 4H-SiC from interface 1, the Si face, (0001), of 4H-SiC under SiO₂. A carrier on such an atom counts as staying at the defect, but the place given and the model of the images don't follow it there. A cell of twice the area moves HSE06's energy of charge +2 by +0.21 eV, so the values aren't converged to better than that.", "HSE06": 5.33, "HISS": 5.45, "r²SCAN": 5.24}, {"member": "2.3 Å into the amorphous SiO₂ from interface 1, the Si face, (0001), of 4H-SiC under SiO₂ (at O278, which was bonded to two Si)", "note": "In HSE06 these atoms have left their sites in the clean stack, by up to 2.2 Å: in charge +3, +2, +1 and 0, C181. The energies and levels of such a charge include that rearrangement. In HSE06's charge +3, +2, +1 and 0 the defect's rebonding has left Si176 short of a bond, about 5 Å away and 0.8 Å into the 4H-SiC from interface 1, the Si face, (0001), of 4H-SiC under SiO₂. In charge +2, +1 and 0 an unpaired electron is centred there. In HSE06's charge +3, +2, +1 and 0 the defect's rebonding has left Si178 short of a bond, about 5 Å away and 0.8 Å into the 4H-SiC from interface 1, the Si face, (0001), of 4H-SiC under SiO₂. In charge 0 an unpaired electron is centred there. A carrier on such an atom counts as staying at the defect, but the place given doesn't follow it there. A cell of twice the area moves HSE06's energy of charge +3 by +0.23 eV, so the values aren't converged to better than that.", "HSE06": 4.58, "HISS": 4.57, "r²SCAN": 4.35}, {"member": "3.1 Å into the amorphous SiO₂ from interface 1, the Si face, (0001), of 4H-SiC under SiO₂ (at O232, which was bonded to two Si)", "note": "The starts as nitrite, in charge +5, lay too high to count or didn't keep that charge at the defect, in HSE06 too.", "HSE06": 5.27, "HISS": 5.37, "r²SCAN": 5.17}, {"member": "5.1 Å into the amorphous SiO₂ from interface 1, the Si face, (0001), of 4H-SiC under SiO₂ (at O221, which was bonded to two Si)", "HSE06": 5.28, "HISS": 5.34, "r²SCAN": 5.21}], "agreement": {"margin": 0.05, "all methods": {"on_each_member's_sign": {"agree": 4, "disagree": 0}, "on_each_pair's_order": {"agree": 4, "disagree": 0, "too_close_to_tell": 2}}, "HISS against HSE06": {"on_each_member's_sign": {"agree": 4, "disagree": 0}, "on_each_pair's_order": {"agree": 4, "disagree": 0, "too_close_to_tell": 2}, "mean_difference": 0.0675, "mean_absolute_difference_as_percent_of_the_mean_size": 1.4, "mean_absolute_difference_in_changes_between_members_as_percent_of_their_mean_size": 19.0}, "r²SCAN against HSE06": {"on_each_member's_sign": {"agree": 4, "disagree": 0}, "on_each_pair's_order": {"agree": 4, "disagree": 0, "too_close_to_tell": 2}, "mean_difference": -0.123, "mean_absolute_difference_as_percent_of_the_mean_size": 2.4, "mean_absolute_difference_in_changes_between_members_as_percent_of_their_mean_size": 21.7}}}, {"quantity": "the formation energy of charge −1, in eV, with atoms exchanged with their elements and the Fermi level at the valence edge of 4H-SiC", "methods_and_checks": ["Plane-wave PAW DFT, with waves that fade out about a cutoff of 510 eV and end at 561, the one k-point (¼, ¼, ¼) and 0.01 eV of Gaussian smearing. The meta-GGA r²SCAN and the screened hybrid HSE06 each relaxed all the atoms, at a fixed lattice. Each cell is a periodic stack of 200 to 350 atoms or so, and a charge's images are corrected for in a model of layered dielectrics. Each charge has the lowest form that a search found near that site with the charge kept at the defect. Where a level lies outside the stack's gap, one of its charges is only metastable, and may lie several eV over a form that gives its carrier to the bands. A layer's band edges are calculated apart, in the same functional on a k-mesh, and lined up by the potential at its inner atoms. They are the bulk material's, and lack a thin layer's confinement, though a monolayer's are those of the lone sheet. A crystal's have r²SCAN's shift from spin–orbit coupling, which nothing else has, and a glass's lie in the tails of its bands. Against 10 measured levels of dangling bonds at Si and SiC under SiO₂, HSE06 was 0.58 eV off on average (28% of the gap). That failed our check, as it did no better between like cases than predicting no change. On Si its +1/0 levels were on average 0.31 eV too low (28%), and its 0/−1 levels 0.13 eV too high (12%). On SiC those of a C adatom over a second-layer C, which may not be the measured centre, were 2.01 eV too high (62%). On the hollow site, which was tried afterwards, its +1/0 level was 0.43 eV too low (13%), and its 0/−1 level 0.92 eV too high (28%). Against 46 measured levels of main-group defects in bulk crystals, placed in the middle of such stacks' channels, HSE06 gave a value for 43, and was 0.13 eV off on average (7% of the gap). That missed our marks, but beat predicting no change between like cases. Against 24 measured levels of transition metals placed likewise, HSE06 was 0.18 eV off on average (13% of the gap). That passed our check. Against 9 measured levels in insulators, which are less surely assigned, HSE06 gave a value for 7, and was 0.54 eV off on average (8% of the insulator's calculated gap), mostly too low. That missed our marks, but beat predicting no change between like cases. Against 36 measured valence offsets at insulators, HSE06 was 0.73 eV off on average (36% of their size), mostly too low. That missed our marks, but beat predicting no change between like cases. HSE06's isotropic hyperfine couplings were a median of 22% from 9 measured ones. That missed our marks, but beat predicting no change between like cases."], "members": [{"member": "0.9 Å into the amorphous SiO₂ from interface 1, the Si face, (0001), of 4H-SiC under SiO₂ (at O253, which was bonded to two Si)", "note": "In HSE06's charge +2 and +1 the defect's rebonding has left Si142 short of a bond, about 4 Å away and 3.7 Å into the 4H-SiC from interface 1, the Si face, (0001), of 4H-SiC under SiO₂. A carrier on such an atom counts as staying at the defect, but the place given and the model of the images don't follow it there. A cell of twice the area moves HSE06's energy of charge +2 by +0.21 eV, so the values aren't converged to better than that.", "HSE06": 6.43, "HISS": 6.94, "r²SCAN": 5.94}, {"member": "2.3 Å into the amorphous SiO₂ from interface 1, the Si face, (0001), of 4H-SiC under SiO₂ (at O278, which was bonded to two Si)", "note": "In HSE06 these atoms have left their sites in the clean stack, by up to 2.2 Å: in charge +3, +2, +1 and 0, C181. The energies and levels of such a charge include that rearrangement. In HSE06's charge +3, +2, +1 and 0 the defect's rebonding has left Si176 short of a bond, about 5 Å away and 0.8 Å into the 4H-SiC from interface 1, the Si face, (0001), of 4H-SiC under SiO₂. In charge +2, +1 and 0 an unpaired electron is centred there. In HSE06's charge +3, +2, +1 and 0 the defect's rebonding has left Si178 short of a bond, about 5 Å away and 0.8 Å into the 4H-SiC from interface 1, the Si face, (0001), of 4H-SiC under SiO₂. In charge 0 an unpaired electron is centred there. A carrier on such an atom counts as staying at the defect, but the place given doesn't follow it there. A cell of twice the area moves HSE06's energy of charge +3 by +0.23 eV, so the values aren't converged to better than that.", "HSE06": 6.68, "HISS": 7.24, "r²SCAN": 6.14}, {"member": "3.1 Å into the amorphous SiO₂ from interface 1, the Si face, (0001), of 4H-SiC under SiO₂ (at O232, which was bonded to two Si)", "note": "The starts as nitrite, in charge +5, lay too high to count or didn't keep that charge at the defect, in HSE06 too.", "HSE06": 6.57, "HISS": 7.1, "r²SCAN": 6.06}, {"member": "5.1 Å into the amorphous SiO₂ from interface 1, the Si face, (0001), of 4H-SiC under SiO₂ (at O221, which was bonded to two Si)", "HSE06": 6.27, "HISS": 6.8, "r²SCAN": 5.76}], "agreement": {"margin": 0.05, "all methods": {"on_each_member's_sign": {"agree": 4, "disagree": 0}, "on_each_pair's_order": {"agree": 6, "disagree": 0}}, "HISS against HSE06": {"on_each_member's_sign": {"agree": 4, "disagree": 0}, "on_each_pair's_order": {"agree": 6, "disagree": 0}, "mean_difference": 0.533, "mean_absolute_difference_as_percent_of_the_mean_size": 8.2, "mean_absolute_difference_in_changes_between_members_as_percent_of_their_mean_size": 10.9}, "r²SCAN against HSE06": {"on_each_member's_sign": {"agree": 4, "disagree": 0}, "on_each_pair's_order": {"agree": 6, "disagree": 0}, "mean_difference": -0.512, "mean_absolute_difference_as_percent_of_the_mean_size": 7.9, "mean_absolute_difference_in_changes_between_members_as_percent_of_their_mean_size": 10.9}}}]}